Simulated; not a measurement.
{"formula": "BaZn2AlSn", "space_group": "I4mm", "property": "relaxed structure and formation energy", "method": {"name": "r²SCAN", "program": "dft", "known_error": "On alloys and other crystals with few anions or none in our tests, it missed measured formation enthalpies by 0.05 eV per atom and volumes by 1.5% on average. Its competing phases and elements may have used any of our builds. Put on one zero, their energies agreed within 0.13 meV per atom in nine of ten, but about one magnetic run in fifty ended in another state."}, "notes": ["A learned potential took the relaxation's first steps, and DFT finished it. No distortion of lower symmetry was looked for, except any that an order of spins or orbitals brings, so the crystal may be unstable against one.", "The values with spin–orbit coupling rest on a further run, with no atom moved. All the others leave it out.", "The hull is built from a list of measured and predicted phases of these elements, in the same method. Most of those were relaxed by a learned potential and then loosely by DFT, which in a few left the potential's cell as it was.", "The states at the Fermi level are averaged over about 0.1 eV.", "The formation energy is relative to bcc Ba, hcp Zn, fcc Al and grey Sn.", "Our list of phases has no other structure of this formula, so none was compared.", "r²SCAN puts grey tin, the reference for Sn, about 0.1 eV per atom too far below white tin, the metal (against the real difference in Mehl et al., arXiv:2010.07168). So a metal's formation energy can be about 0.1 eV too high for each Sn atom, as our fit to measured intermetallics also finds, with a wide scatter. That changes its energy above the hull only where elemental Sn is a competing phase."], "structure": {"cell": {"a": 4.64, "c": 11.208}, "sites": [["Ba", "2a", 0, 0, 0], ["Zn", "4b", 0, 0.5, 0.2358], ["Al", "2a", 0, 0, 0.6234], ["Sn", "2a", 0, 0, 0.3729]], "relaxed_in": "r²SCAN", "before_relaxation": {"source": "a calculated one from the Open Quantum Materials Database", "space_group": "I4mm", "cell": {"a": 4.628, "c": 11.348}, "sites": [["Ba", "2a", 0, 0, 0], ["Zn", "4b", 0, 0.5, 0.2368], ["Al", "2a", 0, 0, 0.624], ["Sn", "2a", 0, 0, 0.3757]]}}, "values": {"formation_energy_eV_per_atom": -0.372, "energy_above_hull_meV_per_atom": 34, "cohesive_energy_eV_per_atom": 2.74, "band_gap_eV": 0.0, "states_at_fermi_level_per_eV_per_atom": 0.34, "unenhanced_sommerfeld_coefficient_mJ_per_K2_per_mol_of_atoms": 0.8, "density_g_per_cm3": 5.69, "volume_Å3_per_atom": 24.13, "magnetic_order": "none", "formation_energy_with_spin_orbit_eV_per_atom": -0.373, "band_gap_with_spin_orbit_eV": 0.0, "states_at_fermi_level_with_spin_orbit_per_eV_per_atom": 0.34, "dimensions_of_bonding": 3, "is_polar": true, "nearest_neighbours_Å": {"Zn–Al": 2.64, "Zn–Sn": 2.78, "Ba–Zn": 3.52}, "neighbours": {"Ba": "8 Zn (4 at 3.52 and 4 at 3.76 Å), 4 Al at 3.56 Å and 4 Sn at 3.58 Å [1 more Sn at 4.18 Å]", "Zn": "2 Al at 2.64 Å, 2 Sn at 2.78 Å, 4 Zn at 3.28 Å and 4 Ba (2 at 3.52 and 2 at 3.76 Å)", "Al": "4 Zn at 2.64 Å, 1 Sn at 2.81 Å and 4 Ba at 3.56 Å", "Sn": "4 Zn at 2.78 Å, 1 Al at 2.81 Å and 4 Ba at 3.58 Å [1 more Ba at 4.18 Å]"}, "lowest_mixture_of_other_formulas": [{"formula": "BaZnSn", "space_group": "P6_3/mmc", "share_of_atoms": 0.382, "formation_energy_eV_per_atom": -0.636, "structure_is_from": "the Materials Project"}, {"formula": "BaZn13", "space_group": "Fm-3c", "share_of_atoms": 0.255, "formation_energy_eV_per_atom": -0.216, "structure_is_from": "the Materials Project"}, {"formula": "Al", "share_of_atoms": 0.2}, {"formula": "Ba3Zn2Sn4", "space_group": "C2/m", "share_of_atoms": 0.164, "formation_energy_eV_per_atom": -0.663, "structure_is_from": "OQMD"}], "energy_above_that_mixture_meV_per_atom": 34}, "notes_on_the_results": {"notes": ["No lower state came from starting with parallel spins."]}, "run_times": {"relaxation_and_ground_state": ["The learned potential PET-MAD, first guess at the structure, which DFT may not use (5 atoms): 9 s on 4 vCPUs (AMD EPYC).", "r²SCAN single point, 5 runs (5 atoms): from 7 s (256 k-points, light settings) to 11 s (864 k-points) on 4 vCPUs (AMD EPYC), summing to 45 s.", "r²SCAN relaxation (5 atoms, 400 k-points, 5 steps): 15 s on 4 vCPUs (AMD EPYC).", "r²SCAN single point with band energies (5 atoms, 400 k-points, bands at 153 k-points): 22 s on 4 vCPUs (AMD EPYC).", "r²SCAN single point with density of states (5 atoms, 147 k-points, 1,176-point k-mesh for the density of states): 13 s on 4 vCPUs (AMD EPYC).", "r²SCAN+SOC single point with density of states (5 atoms, 147 k-points, 1,176-point k-mesh for the density of states): 14 s on 16 vCPUs (AMD EPYC).", "Together these used 11 vCPU-minutes."]}}